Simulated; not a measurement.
{"formula": "C6H12N2O6P2Zn2", "space_group": "P2_1/c", "property": "relaxed structure and formation energy", "method": {"name": "r²SCAN+rVV10", "program": "dft", "known_error": "On molecular and organic crystals with hydrogen in our tests, none with a Hubbard U, it put 14 formation energies 0.1 eV per atom below their measured enthalpies, and made volumes 5% too small, on average. Its competing phases and elements may have used any of our builds. Put on one zero, their energies agreed within 0.13 meV per atom in nine of ten, but about one magnetic run in fifty ended in another state."}, "notes": ["The hull is built from a list of measured and predicted phases of these elements, in the same method. Most of those were relaxed by a learned potential and then loosely by DFT, which in a few left the potential's cell as it was.", "The formation energy leaves out zero-point energy, which matters with so much hydrogen.", "An organic compound can lie far above the hull and still keep, since its bonds change only over high barriers.", "The groups are judged by their atoms' distances, and leave out bonds to metals.", "A label such as H1 counts that element's sites, in the structure's order.", "The formation energy is relative to N₂ molecules, H₂ molecules, hcp Zn, graphite, black P (measured enthalpies usually start from red P or else from white P, which lies higher) and O₂ molecules.", "Our list of phases has no other structure of this formula, so none was compared.", "The gap in r²SCAN+rVV10 is typically 20 to 30% too narrow, by our tests."], "caution": "Some of these results are doubtful; see the notes after them.", "values": {"formation_energy_eV_per_atom": -0.77, "energy_above_hull_meV_per_atom": 124, "cohesive_energy_eV_per_atom": 4.48, "band_gap_eV": 5.77, "gap_is_direct": false, "least_direct_gap_eV": 5.78, "density_g_per_cm3": 2.48, "volume_Å3_per_atom": 8.96, "magnetic_order": "none", "covalent_groups_of_non_metals_per_formula_unit": {"C6H12N2O6P2": 1}, "dimensions_of_bonding": 3, "is_polar": false, "nearest_neighbours_Å": {"H–C": 1.09, "N–C": 1.48, "P–O": 1.51, "Zn–O": 1.89}, "neighbours": {"N": "3 C (2 at 1.48 and 1 at 1.49 Å) and 1 Zn at 2.10 Å", "H1, H2, H3, H4, H5 and H6": "1 C at 1.09 to 1.10 Å", "Zn": "3 O (1 at 1.89, 1 at 1.91 and 1 at 1.97 Å) and 1 N at 2.10 Å [ZnO₃N, with angles of 89 to 126°]", "C1": "2 H at 1.09 Å (109° apart), 1 N at 1.49 Å and 1 P at 1.83 Å (N–C–P 111°)", "C2 and C3": "2 H at 1.09 to 1.10 Å (108 to 109° apart), 1 N at 1.48 Å and 1 C at 1.51 Å (N–C–C 110 to 111°)", "P": "3 O (1 at 1.51, 1 at 1.53 and 1 at 1.54 Å) and 1 C at 1.83 Å", "O1, O2 and O3": "1 P at 1.51 to 1.54 Å and 1 Zn at 1.89 to 1.97 Å (P–O–Zn 114 to 162°)"}, "lowest_mixture_of_other_formulas": [{"formula": "NH4ZnPO4", "space_group": "P6_3", "share_of_atoms": 0.327, "formation_energy_eV_per_atom": -1.46}, {"formula": "CH4", "space_group": "I-43m", "share_of_atoms": 0.294, "formation_energy_eV_per_atom": -0.258, "structure_is_from": "the Materials Project"}, {"formula": "NH4Zn4(NH3)(PO4)3", "space_group": "P-1", "share_of_atoms": 0.185, "formation_energy_eV_per_atom": -1.649, "structure_is_from": "the Materials Project"}, {"formula": "C", "share_of_atoms": 0.141}, {"formula": "Zn4P6ON12", "space_group": "I-43m", "share_of_atoms": 0.045, "formation_energy_eV_per_atom": -0.74, "structure_is_from": "the Materials Project"}, {"formula": "ZnP2", "space_group": "P4_32_12", "share_of_atoms": 0.008, "formation_energy_eV_per_atom": -0.312, "structure_is_from": "the Materials Project"}], "energy_above_that_mixture_meV_per_atom": 124}, "measured": ["Measured at 150 K: a = 6.253 Å, b = 10.660 Å, c = 9.515 Å and β = 118.68° (Groves et al., Dalton transactions, 2005; COD 7008412). The relaxed volume is 3.4% smaller. In the measured cell, the relaxed fractional coordinates put every atom but H within 0.12 Å of its measured place, and every H within 0.30 Å. A measured place of H is often rough, above all where it was found with X-rays, which hardly see H and put it too near the atom that it is bonded to.", "Measured: volume 9.27 Å³/atom (150 K, diffraction)."], "structure": {"cell": {"a": 6.105, "b": 10.588, "c": 9.44, "beta": 118.27}, "sites": [["N", "4e", 0.0878, 0.1246, 0.0669], ["H", "4e", 0.0075, 0.2098, 0.6536], ["H", "4e", 0.0737, 0.6079, 0.6847], ["H", "4e", 0.099, 0.7082, 0.0567], ["H", "4e", 0.1254, 0.5946, 0.3152], ["H", "4e", 0.2552, 0.1217, 0.9162], ["H", "4e", 0.298, 0.5942, 0.5286], ["Zn", "4e", 0.4321, 0.1055, 0.2741], ["C", "4e", 0.0544, 0.2361, 0.5595], ["C", "4e", 0.0975, 0.0782, 0.9218], ["C", "4e", 0.1239, 0.5636, 0.4248], ["P", "4e", 0.3407, 0.1556, 0.5955], ["O", "4e", 0.3328, 0.1387, 0.4339], ["O", "4e", 0.3415, 0.0304, 0.6771], ["O", "4e", 0.4499, 0.7443, 0.792]], "relaxed_in": "r²SCAN+rVV10", "before_relaxation": {"source": "a measured one from the Crystallography Open Database", "space_group": "P2_1/c", "cell": {"a": 6.253, "b": 10.66, "c": 9.515, "beta": 118.68}, "sites": [["N", "4e", 0.0971, 0.1233, 0.0686], ["H", "4e", 0.018, 0.204, 0.627], ["H", "4e", 0.036, 0.613, 0.665], ["H", "4e", 0.062, 0.705, 0.038], ["H", "4e", 0.116, 0.593, 0.323], ["H", "4e", 0.23, 0.113, 0.918], ["H", "4e", 0.265, 0.599, 0.523], ["Zn", "4e", 0.4351, 0.1044, 0.2786], ["C", "4e", 0.0699, 0.237, 0.5602], ["C", "4e", 0.1013, 0.0748, 0.9238], ["C", "4e", 0.1168, 0.5667, 0.4251], ["P", "4e", 0.3534, 0.161, 0.5972], ["O", "4e", 0.3477, 0.1467, 0.4387], ["O", "4e", 0.3573, 0.0359, 0.6762], ["O", "4e", 0.4464, 0.7497, 0.7895]]}}, "notes_on_the_results": {"notes": ["DFT reaches this structure both by itself and after a learned potential has taken the relaxation's first steps. No distortion of lower symmetry was looked for, except any that an order of spins or orbitals brings, so the crystal may be unstable against one.", "In a separate calculation of its elastic constants at 0 K, a strain lowered the structure's energy, so it came out mechanically unstable. These values are for it undistorted.", "Through its 1 N and 3 O, Zn shares corners with 3 P. Through its 3 O, P shares corners with 3 Zn. That count leaves out C.", "The relaxed crystal is itself among the listed phases, and the Materials Project or the COD lists a sample in its space group.", "No moments survive from a start with parallel spins.", "The band gap is indirect, from a point near k = (0.22, 0.33, 0.11) to a point near k = (0.11, 0, 0.12). At their nearest, the two edges' k-points lie 0.23 Å⁻¹ apart. The least direct gap lies at a point near k = (0.17, 0, 0.17). Here k is in the reciprocal axes of the conventional cell."]}, "run_times": {"relaxation_and_ground_state": ["The learned potential PET-MAD, first guess at the structure, which DFT may not use (60 atoms): 18 s on 4 vCPUs (Intel Xeon).", "r²SCAN+rVV10 single point, 3 runs (60 atoms): from 15 s (20 k-points, spin-polarised) to 19 s (72 k-points) on 16 vCPUs (AMD EPYC), summing to 51 s.", "r²SCAN+rVV10 relaxation, 2 runs (60 atoms): 23 s (20 k-points, 8 steps) and 23 s (12 k-points, 7 steps) on 16 vCPUs (AMD EPYC).", "r²SCAN+rVV10 single point with band energies, 3 runs (60 atoms, 20 k-points): from 14 s (bands at 10 k-points) to 25 s (bands at 75 k-points) on 16 vCPUs (AMD EPYC), summing to 56 s.", "Together these used 42 vCPU-minutes."]}}